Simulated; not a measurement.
{"formula": "Rb2Li3Br5", "space_group": "C2/m", "property": "effective masses", "method": {"name": "r²SCAN+rVV10 without spin–orbit coupling or phonons, as the bare bands' conductivity masses, averaged over each edge's carriers at 300 K", "program": "The DFT code and BoltzTraP2 26.3.1", "known_error": "In our tests against HSE06 with spin–orbit coupling, r²SCAN's mean masses were 8% off for the electrons of 12 semiconductors and 13% off for the holes of nine, which were mostly too light."}, "notes": ["A carrier's mass is the harmonic mean over directions.", "The distance to the next band is the least at one k-point, among the states within 0.1 eV of the edge.", "The remaining notes are on the crystal's structure and ground state.", "The gap of a halide in r²SCAN+rVV10 is typically 25 to 35% too narrow, by our tests."], "values": {"electron_mass_mₑ": 0.37, "electron_masses_by_direction_mₑ": {"along a": 0.35, "along b": 0.37, "normal to the ab plane": 0.39}, "electron_density_of_states_mass_mₑ": 0.37, "effective_density_of_conduction_states_at_300_K_per_cm3": 5.5e+18, "conduction_bottom_at": "Γ", "distance_to_the_next_conduction_band_eV": 1.43, "hole_mass_mₑ": 1.9, "hole_masses_by_direction_mₑ": {"at 5° from c": 0.83, "at 5° from the normal to the bc plane": 5.0, "along b": 5.9}, "hole_density_of_states_mass_mₑ": 2.5, "effective_density_of_valence_states_at_300_K_per_cm3": 9.8e+19, "valence_top_at": "Γ", "distance_to_the_next_valence_band_eV": 0.1}, "structure": {"cell": {"a": 14.83, "b": 4.259, "c": 9.922, "beta": 116.35}, "sites": [["Rb", "4i", 0.183, 0, 0.7317], ["Li", "2a", 0, 0, 0], ["Li", "4i", 0.4433, 0, 0.7006], ["Br", "2d", 0, 0.5, 0.5], ["Br", "4i", 0.146, 0, 0.3049], ["Br", "4i", 0.3974, 0, 0.0625]], "relaxed_in": "r²SCAN+rVV10", "starting_structure": "a calculated one from the Alexandria database"}, "ground_state": {"method": "r²SCAN+rVV10", "program": "dft", "energy_above_hull_meV_per_atom": 1, "magnetic_order": "none"}, "run_times": {"this_property": ["r²SCAN+rVV10 single point with band energies, 5 runs (10 atoms, 36 k-points): from 5 s (bands at 58 k-points) to 27 s (bands at 320 k-points) on 16 vCPUs, summing to 69 s.", "r²SCAN+rVV10 single point with band energies (10 atoms, 36 k-points, bands at 42 k-points): 32 s on 4 vCPUs (Intel Xeon).", "BoltzTraP2, band interpolation and Boltzmann transport (10 atoms, 7 bands, 509 irreducible k-points): 31 s on 4 vCPUs (AMD EPYC).", "Together these used 23 vCPU-minutes."]}}